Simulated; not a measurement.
{"what": "The passage of one Cu atom through monolayer 1H-NbS₂ with two S vacancies, one in each face and as close as they can be.", "series": ["Metals through monolayer 1H-NbS₂ with two S vacancies, one in each face and as close as they can be (the metal changes)", "Cu through openings in monolayer 1H-NbS₂ (the opening changes)", "Cu through sheets with two chalcogen vacancies, one in each face and as close as they can be (the sheet changes)"], "method": "Plane-wave PAW DFT in our DFT code, with a smooth cutoff about 450 eV, Gaussian smearing of 0.1 eV, a dipole correction and a search for lower electronic states at each minimum and top. Structures, and every value that names no other method, are from rev-vdW-DF2 on a shifted 2×2 k-mesh, at its own lattice constant. The values of r²SCAN+rVV10, RPBE are single points at those structures, and not their own minima or saddles. RPBE has no dispersion. In our tests r²SCAN+rVV10 made cells of this sheet magnetic with no guest, which is probably false and makes that method's values noisy. Each value under energies includes the change that rev-vdW-DF2 gave on a shifted 4×4 k-mesh. The periodic cell is neutral, with one guest, and the sheet free-standing, with no substrate, metal film or field. Energies are static, with no zero-point or thermal terms, and with collinear spin and no spin–orbit coupling.", "search": "The learned potential PET-MAD-S 1.6 proposed the structures: it dropped the atom on up to ten spots of each face (or of one, where they're alike) and put it at 16 random places in the sheet, all within 2.5 Å of the defect's middle, and relaxed 14 ways through, of which 1 had its minima relaxed in DFT. The minima and tops given here were then relaxed in rev-vdW-DF2, with every atom free and the cell fixed, the tops by a climbing elastic band. The atom was also dropped into the widest channel in rev-vdW-DF2 itself. The path is the lowest over all those hops, which may be joined through copies by symmetry. Hops that looked far lower than the highest weren't climbed. No path was tried on which the atom stays behind in place of one of the sheet's, so a lower route may exist.", "lab_check": "The barriers are unchecked, as we found no measured one for a metal's passage through a known opening. Against related measurements, mostly on supported sheets or bulk crystals, r²SCAN+rVV10 missed two of our marks. Taking a top under the free atom's energy plus 0.3 eV as passable, it gave 4 of 5 reported outcomes (3 of them inferred with DFT's help), but not the only one that was blocked, Au at bilayer silica. For K on graphene it gave a binding 46% (0.46 eV) stronger, and a height just over 7% lower, than those on graphite, against marks of 25% and 7%. It met our marks on 6 bond lengths in graphene's holes (1.2% off on average; 4 are EXAFS fits of N-doped carbon powders) and on adatoms' sites and magnetism (5 of 6 right, but not Co's site).", "known_errors": "The search can miss a lower path or minimum. A second one, with other random starts and twice the effort, moved 5 of 58 random cases' barriers by over 0.1 eV: one down by 0.4 eV (53%), and four up by 8 to 14%. Another learned potential led DFT to a barrier over 0.1 eV lower in 2 of 27 (by 4 to 5%), and to such a deeper minimum in 1 of 28 (by 7% of its binding). Cells about twice as large moved 10 barriers by 0.05 eV on average (1.5% of their mean, but 45% of the smallest), and their binding energies by up to 7%, though the cases that depend most on the k-mesh weren't among them. In 4 cases VASP, on the same structures, differed by up to 0.02 eV in the barrier (at most 8%) and up to 0.13 eV in the binding energy (29% of that one).", "definitions": "A minimum counts if the guest has pulled none of the sheet's atoms from its place and lies within 3.3 Å of the defect's axis, or else only where no other was found. A landing is the lowest such one that an atom dropped from that side relaxed into, which can lie within the sheet, or at which the proposed paths stopped at over 2.1 Å from the middle on that side, if the way from there has the same top. A barrier is the path's top over that landing, so it leaves out the energy to get away again afterwards. The binding energy is the free atom's and the empty sheet's, less that of the deepest minimum that counts, which needn't lie on the path. A height is over the sheet's middle plane, as that lies about the atom. The solid metal is fcc Cu.", "empty_sheet": {"cell": "Nb16S30", "unstrained_lattice_constant_A": 3.332, "faces_are_alike": true, "widest_straight_channel_radius_to_the_nuclei_A": 1.89, "cell_moment_muB": {"rev-vdW-DF2": 0.0, "r²SCAN+rVV10": 1.86, "RPBE": 0.6}, "work_function_of_the_upper_face_eV": 6.1, "about": "This is the lowest form that was found from starts near the plain cut. One whose atoms have hopped to other sites could be lower.", "largest_move_as_the_opening_relaxed_A": 0.08}, "free_atom_moment_muB": {"rev-vdW-DF2": 1.0, "r²SCAN+rVV10": 1.0, "RPBE": 1.0}, "energies": {"barrier_from_above_eV": {"rev-vdW-DF2": 1.22, "r²SCAN+rVV10": 1.27, "RPBE": 1.48}, "binding_energy_eV": {"rev-vdW-DF2": 3.51, "r²SCAN+rVV10": 3.83, "RPBE": 2.91}, "top_over_the_free_atom_eV": {"rev-vdW-DF2": -2.28, "r²SCAN+rVV10": -2.55, "RPBE": -1.43}, "deepest_minimum_over_the_solid_metal_eV": {"rev-vdW-DF2": 0.09}, "top_over_the_solid_metal_eV": {"rev-vdW-DF2": 1.31}, "deepest_minimum_over_an_adatom_on_the_perfect_sheet_eV": {"rev-vdW-DF2": -0.2, "r²SCAN+rVV10": -0.37, "RPBE": -0.24}, "top_over_an_adatom_on_the_perfect_sheet_eV": {"rev-vdW-DF2": 1.02, "r²SCAN+rVV10": 0.9, "RPBE": 1.24}}, "agreement": {"barrier_from_above": "The 3 functionals span 0.26 eV (21% of rev-vdW-DF2's value), and agree on the sign.", "binding_energy": "The 3 functionals span 0.92 eV (26% of rev-vdW-DF2's value), and agree on the sign.", "top_over_the_free_atom": "The 3 functionals span 1.12 eV (49% of rev-vdW-DF2's value), and agree on the sign."}, "rates": {"about": "log₁₀ of the passages a second of an atom at the upper landing, by Arrhenius's law with an assumed, and not calculated, attempt frequency of 10¹³ per second. It leaves out getting away on the far side, and the atom's leaving by easier ways.", "at_100_C": {"rev-vdW-DF2": -3.5, "r²SCAN+rVV10": -4.2, "RPBE": -7.0, "spread_in_decades": 3.5}, "at_400_C": {"rev-vdW-DF2": 3.9, "r²SCAN+rVV10": 3.5, "RPBE": 1.9, "spread_in_decades": 1.9}}, "landing_from_above": {"height_A": 1.6, "nearest_neighbours_A": {"Nb": [2.64, 2.64, 2.65]}, "guest_hirshfeld_moment_muB": 0.0, "guest_bader_charge_e": -0.22, "largest_move_of_a_sheet_atom_A": 0.2, "cell_moment_muB": {"rev-vdW-DF2": 0.0, "r²SCAN+rVV10": 0.84, "RPBE": 0.0}, "work_function_of_the_upper_face_eV": 5.95}, "top_of_the_path": {"height_A": -0.04, "nearest_neighbours_A": {"Nb": [2.41, 2.41, 2.42]}, "guest_hirshfeld_moment_muB": 0.0, "guest_bader_charge_e": -0.47, "largest_move_of_a_sheet_atom_A": 0.69, "cell_moment_muB": {"rev-vdW-DF2": 0.0, "r²SCAN+rVV10": 0.59, "RPBE": 0.0}, "work_function_of_the_upper_face_eV": 6.0, "energy_of_bending_the_sheet_alone_eV": 0.9}, "path": {"about": "From above to below, in rev-vdW-DF2, without the finer mesh. Energies count from the landing from above, and the images' include the smearing's entropy.", "steps": [{"minimum_eV": 0.0, "height_A": 1.6, "nearest_neighbours_A": {"Nb": [2.64, 2.64, 2.65]}}, {"hop": "climbed", "top_eV": 1.22, "images_height_A": [1.6, 1.4, 0.76, -0.04, -0.78, -1.39, -1.6], "images_eV": [0.0, 0.11, 0.73, 1.23, 0.7, 0.11, 0.0], "images_cell_moment_muB": [0, 0, 0, 0, 0, 0, 0]}, {"minimum_eV": 0.0, "height_A": -1.6, "nearest_neighbours_A": {"Nb": [2.64, 2.64, 2.65]}}], "crosses_this_far_from_the_axis_A": 0.0}, "structures": {"about": "Cartesian positions in Å, from rev-vdW-DF2, of the guest and of 24 of the sheet's atoms about its way.", "cell": [[13.329, 0.0, 0.0], [-6.664, 11.543, 0.0], [0.0, 0.0, 17.0]], "empty": ["Nb -1.64 0.95 0.00", "Nb -3.34 3.89 0.00", "S -1.66 2.81 1.55", "S -1.66 2.81 -1.55", "Nb 1.71 -4.84 0.00", "Nb 0.00 -1.89 0.00", "S 1.60 -2.84 1.55", "S 1.60 -2.84 -1.55", "Nb 1.64 0.94 0.00", "S 3.26 0.03 1.55", "S 3.26 0.03 -1.55", "Nb -0.01 3.82 0.00", "S 1.65 2.81 1.55", "S 1.65 2.81 -1.55", "Nb 3.32 -1.92 0.00", "Nb 5.05 0.94 0.00", "Nb 3.34 3.89 0.00", "Nb -5.04 0.94 0.00", "S -3.26 0.03 1.55", "S -3.26 0.03 -1.55", "Nb -1.69 -4.84 0.00", "Nb -3.31 -1.91 0.00", "S -1.61 -2.84 1.55", "S -1.61 -2.84 -1.55"], "landing_from_above": ["Cu -0.01 0.02 1.57", "Nb -1.81 1.04 -0.07", "Nb -3.34 3.79 0.00", "S -1.63 2.84 1.58", "S -1.65 2.88 -1.62", "Nb 1.62 -4.79 0.01", "Nb 0.00 -2.07 -0.05", "S 1.64 -2.84 1.58", "S 1.66 -2.87 -1.61", "Nb 1.80 1.03 -0.06", "S 3.28 0.00 1.57", "S 3.31 -0.01 -1.61", "Nb 0.00 3.82 0.00", "S 1.63 2.84 1.58", "S 1.65 2.87 -1.62", "Nb 3.31 -1.91 0.01", "Nb 4.96 1.00 0.00", "Nb 3.34 3.80 0.01", "Nb -4.95 0.99 0.00", "S -3.28 0.00 1.58", "S -3.32 -0.01 -1.62", "Nb -1.62 -4.79 0.01", "Nb -3.31 -1.91 0.00", "S -1.64 -2.83 1.58", "S -1.66 -2.87 -1.61"], "top_of_the_path": ["Cu -0.05 0.01 -0.04", "Nb -2.10 1.21 -0.45", "Nb -3.37 3.84 -0.09", "S -1.66 2.79 1.41", "S -1.64 3.07 -1.81", "Nb 1.64 -4.83 0.04", "Nb 0.01 -2.38 0.26", "S 1.76 -2.96 1.75", "S 1.64 -2.84 -1.48", "Nb 2.06 1.18 0.16", "S 3.42 -0.02 1.71", "S 3.30 -0.02 -1.53", "Nb 0.00 3.86 -0.05", "S 1.63 2.97 1.67", "S 1.70 2.88 -1.56", "Nb 3.35 -1.93 0.08", "Nb 5.00 0.99 0.02", "Nb 3.38 3.83 0.05", "Nb -5.01 1.00 -0.09", "S -3.26 0.05 1.41", "S -3.48 -0.12 -1.81", "Nb -1.63 -4.84 0.07", "Nb -3.35 -1.93 -0.03", "S -1.79 -2.91 1.72", "S -1.62 -2.90 -1.51"]}, "run_times": ["relaxation with rev-vdW-DF2 in our DFT code (3 atoms): 11 s on 8 vCPUs (AMD EPYC).", "starting structures, relaxed by the learned potential PET-MAD-S 1.6 (46 atoms): 42 s on 4 vCPUs (AMD EPYC).", "rev-vdW-DF2 relaxations in our DFT code, with searches for lower electronic states, 20 runs (46 to 47 atoms): 68 to 187 s each on 16 vCPUs (AMD EPYC).", "a search for resting places and paths, by the learned potential PET-MAD-S 1.6 (47 atoms): 323 s on 8 vCPUs (Intel Xeon).", "rev-vdW-DF2 climbing elastic band in our DFT code, with a search for lower electronic states at its top (47 atoms): 249 s on 16 vCPUs (AMD EPYC).", "single points in our DFT code, with searches for lower electronic states, by rev-vdW-DF2, r²SCAN+rVV10, RPBE, 4 runs (1 to 47 atoms): 32 to 1,007 s each on 16 vCPUs (AMD EPYC).", "single points in our DFT code, with searches for lower electronic states, by rev-vdW-DF2 (46 atoms): 68 s on 16 vCPUs (AMD EPYC).", "rev-vdW-DF2 relaxation of the solid metal in our DFT code (1 atoms): 7 s on 8 vCPUs (AMD EPYC)."]}